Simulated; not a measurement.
{"formula": "Sr6ZnBi2", "space_group": "P-62m", "property": "relaxed structure and formation energy", "method": {"name": "r²SCAN+rVV10", "program": "our DFT code"}, "notes": ["A learned potential took the relaxation's first steps, and DFT finished it. No distortion of lower symmetry was looked for, except any that an order of spins or orbitals brings, so the crystal may be unstable against one.", "The values with spin–orbit coupling rest on a further run, with no atom moved and the spins started along c. All the others leave it out. In our tests on six compounds, our DFT code and VASP differed by 0.01 eV per atom on average in the coupling's effect on the formation energy.", "The hull is built from a list of measured and predicted phases of these elements, in the same method. Most of those were relaxed by a learned potential and then loosely by DFT, which in a few left the potential's cell as it was.", "Without spin–orbit coupling, which lowers free atoms of Tl, Pb, Bi and Po, the cohesive energy is too high.", "The states at the Fermi level are averaged over about 0.1 eV.", "A label such as Sr1 counts that element's sites, in the structure's order.", "The formation energy is relative to fcc Sr (ferromagnetic in r²SCAN+rVV10, unlike the real metal; the moments lower that metal by about 8 meV per Sr atom), hcp Zn and rhombohedral Bi.", "Our list of phases has no other structure of this formula, so none was compared.", "r²SCAN+rVV10 can give a metal moments that are too large, or that the real one lacks, and can choose the wrong order."], "values": {"formation_energy_eV_per_atom": -0.648, "energy_above_hull_meV_per_atom": 43, "cohesive_energy_eV_per_atom": 2.7, "band_gap_eV": 0.0, "states_at_fermi_level_per_eV_per_atom": 0.47, "unenhanced_sommerfeld_coefficient_mJ_per_K2_per_mol_of_atoms": 1.11, "density_g_per_cm3": 4.88, "volume_Å3_per_atom": 38.14, "magnetic_order": "ferromagnetic", "kind_of_order_is_decided_in_this_method": true, "net_moment_μB_per_formula_unit": 0.53, "formation_energy_with_spin_orbit_eV_per_atom": -0.634, "band_gap_with_spin_orbit_eV": 0.0, "dimensions_of_bonding": 3, "is_polar": false, "nearest_neighbours_Å": {"Sr–Zn": 3.36, "Sr–Bi": 3.39}, "neighbours": {"Sr1": "1 Zn at 3.66 Å, 4 Bi at 3.67 Å and 6 Sr (2 at 3.90 and 4 at 4.05 Å)", "Sr2": "2 Zn at 3.36 Å, 2 Bi at 3.39 Å and 8 Sr (4 at 3.90 and 4 at 4.05 Å)", "Zn": "9 Sr (6 at 3.36 and 3 at 3.66 Å) [tricapped trigonal prism]", "Bi": "9 Sr (3 at 3.39 and 6 at 3.67 Å) [tricapped trigonal prism]"}, "lowest_mixture_of_other_formulas": [{"formula": "Sr5Bi3", "space_group": "P6_3/mcm", "share_of_atoms": 0.593, "formation_energy_eV_per_atom": -1.096, "structure_is_from": "the Materials Project"}, {"formula": "SrZn", "space_group": "Pnma", "share_of_atoms": 0.222, "formation_energy_eV_per_atom": -0.184, "structure_is_from": "the Materials Project"}, {"formula": "Sr", "share_of_atoms": 0.185}], "energy_above_that_mixture_meV_per_atom": 43}, "structure": {"cell": {"a": 8.918, "c": 4.983}, "sites": [["Sr", "3f", 0.4106, 0, 0], ["Sr", "3g", 0.7475, 0, 0.5], ["Zn", "1a", 0, 0, 0], ["Bi", "2d", "1/3", "2/3", 0.5]], "relaxed_in": "r²SCAN+rVV10", "before_relaxation": {"source": "a calculated one from the Alexandria database", "space_group": "P-62m", "cell": {"a": 8.984, "c": 5.079}, "sites": [["Sr", "3f", 0.41, 0, 0], ["Sr", "3g", 0.7505, 0, 0.5], ["Zn", "1a", 0, 0, 0], ["Bi", "2d", "1/3", "2/3", 0.5]]}}, "notes_on_the_results": {"notes": ["Its states at the Fermi level have no value with spin–orbit coupling, since the ground state and the further runs with it and without it don't all have the same net moment, which may or may not be the coupling's doing."], "on_the_method": {"known_error": "On compounds with a large volume per atom in our tests, it missed measured formation enthalpies by 0.06 eV per atom and volumes by 1.7% on average. Its competing phases and elements may have used any of our builds. Put on one zero, their energies agreed within 0.13 meV per atom in nine of ten, but about one magnetic run in fifty ended in another state."}}, "run_times": {"relaxation_and_ground_state": ["The learned potential PET-MAD, first guess at the structure, which DFT may not use (9 atoms): 15 s on 4 vCPUs (AMD EPYC).", "Our DFT code, r²SCAN+rVV10 single point, 6 runs (9 atoms): from 13 s (112 k-points, light settings) to 38 s (112 k-points, spin-polarised, light settings) on 4 vCPUs (AMD EPYC), summing to 2.9 min.", "Our DFT code, r²SCAN+rVV10 single point, 4 runs (spin-polarised, light settings): from 17 s (9 atoms, 112 k-points) to 27 s (18 atoms, 56 k-points) on 16 vCPUs (AMD EPYC), summing to 89 s.", "Our DFT code, r²SCAN+rVV10 relaxation, 4 runs (9 atoms): from 14 s (200 k-points, 5 steps) to 41 s (200 k-points, spin-polarised, 6 steps) on 16 vCPUs (AMD EPYC), summing to 1.8 min.", "Our DFT code, r²SCAN+rVV10 single point with band energies (9 atoms, 360 k-points, bands at 88 k-points, spin-polarised): 52 s on 16 vCPUs (AMD EPYC).", "Our DFT code, r²SCAN+rVV10 single point with density of states (9 atoms, 96 k-points, 768-point k-mesh for the density of states, spin-polarised): 24 s on 16 vCPUs (AMD EPYC).", "Our DFT code, r²SCAN+rVV10+SOC single point with density of states (9 atoms, 96 k-points, 768-point k-mesh for the density of states): 54 s on 16 vCPUs (AMD EPYC).", "Together these used 99 vCPU-minutes."]}}